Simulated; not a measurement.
{"formula": "Ti6Al2N", "space_group": "I4/mmm", "property": "magnetic ground state among collinear orders", "method": {"name": "r²SCAN", "program": "dft", "known_error": "On metals with no moment on V to Ni or in an f shell in our tests, it told rightly whether a magnet has a net moment or is an antiferromagnet in 4 of 7, gave moments to 7 of 18 that have no magnetic order, and made weak magnets' moments several times too large. Its competing phases and elements may have used one too. Put on one zero, their energies agreed within 0.13 meV per atom in nine of ten, but about one magnetic run in fifty ended in another state."}, "notes": ["The moments are spins alone, and a site's is that within a sphere whose radius is about 0.4 of its atom's shortest bond.", "A label such as Ti1 counts that element's sites, in the structure's order."], "caution": "Some of these results are doubtful; see the notes after them.", "values": {"magnetic_order": "ferromagnetic", "kind_of_order_is_decided_in_this_method": false, "net_moment_μB_per_formula_unit": 0.75, "magnetisation_T": 0.065, "site_moments_μB": {"Ti1": 0.1, "Ti2": 0.05}, "spin_polarisation_at_fermi_level_percent": -48, "list_of_orders": [{"order": "no moments", "energy_meV_per_magnetic_atom": -0.2}, {"order": "parallel spins", "energy_meV_per_magnetic_atom": 0}]}, "structure": {"cell": {"a": 5.845, "c": 7.949}, "sites": [["Ti", "4e", 0, 0, 0.2642], ["Ti", "8h", 0.2516, 0.2516, 0], ["Al", "4d", 0, 0.5, 0.25], ["N", "2a", 0, 0, 0]], "relaxed_in": "r²SCAN", "starting_structure": "a calculated one from the Alexandria database"}, "ground_state": {"method": "r²SCAN", "program": "dft", "energy_above_hull_meV_per_atom": 45}, "notes_on_the_results": {"notes": ["By their coarse meshes of k-points, the list's energies can be several meV off.", "The polarisation is averaged over about 0.1 eV, and is negative since it favours the minority spin.", "Another structure of this formula, one built by analogy with a form of Ti₆Sn₂N, in space group P-3m1, lies 36 meV per atom below the crystal.", "The magnetic order is undecided, since the lowest states are too close to rank with confidence. One of them has no moments, and the values are for another. The pairs that N bridges at over 140° are Ti–N–Ti at 4.16 Å (180°) and 4.20 Å (180°). DFT often gives a metal weak moments that the real one lacks, so this one's may not be real.", "No state is clearly lower than this one, of those found from eight collinear starts. The list's distances and energies, per Ti, are from rougher runs with fewer k-points, on the structure relaxed from parallel spins. With the full k-points, and relaxed only where that promised a gain, the best other state lies 0.2 meV per Ti higher. One rougher run, whose opposed spins are slight within the atomic spheres, ended 0.3 meV per Ti below parallel spins, and isn't counted among the other states."]}}